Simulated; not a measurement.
{"material": "amorphous Si₀.₈Sr₀.₂O₁.₈ on SiGe", "family": "amorphous insulators on silicon, germanium and other cubic channels", "design": {"channel": "SiGe", "host": "Si", "guest": "Sr", "share": 0.2, "nitrogen": 0}, "what": "one periodic stack of amorphous Si₀.₈Sr₀.₂O₁.₈ and SiGe(001), with two interfaces", "formula": "Sr9Ge44O97Si80", "method": "A stack is periodic, with two abrupt interfaces on SiGe(001), and has no native oxide, interlayer, hydrogen or fixed charge. The insulator has just enough extra anions to take the electrons of the faces' cut bonds. The channel is an unstrained, ordered cell of eight atoms, and not a random alloy. The insulator was melted and quenched between the faces by the learned potential PET-MAD, with every mass set to 25 u, under restraints that keep the channel whole, its back bonds free of anions, the anions apart and the film unpolarised. Then r²SCAN relaxed it for up to about eight steps at one k-point, with the channel's inner planes held, and lined up the two sides by the potentials at their atoms. The insulator's edges are medians over 6 cells of the glass alone, which PET-MAD quenched and r²SCAN relaxed. They are from PBE0 with 1/ε∞ of exact exchange, in one snapshot of PET-MAD's zero-point and 300 K vibrations. The channel's edges are HSE06's at r²SCAN's lattice, with the valence edge raised as spin–orbit coupling raises r²SCAN's. The code is our DFT code, but for the channel's lattice and spin–orbit shift and the glass's ε∞, which are VASP's.", "check_against_measurements": {"summary": "This method failed its check, against internal photoemission from one group on 12 channels and photoemission from seven groups on silicon. Between channels, a change in the insulator's conduction edge over the channel's valence edge was 0.68 eV off (root mean square), where 0.5 was allowed and predicting no change gives 0.70. A change of insulator was 0.69 eV off for electrons, against 0.64, and 0.87 for holes, against 0.92. Without silica, both were about twice as far off as predicting no change. Against internal photoemission, the conduction edges of insulators other than silica lay 0.5 eV too low on silicon, on average, and 0.5 eV too high on germanium. Barriers for holes were 0.7 eV too high on average, and Al₂O₃'s and HfO₂'s on silicon 0.9 to 2.3 eV too high. Nine of the alloy channels weren't compared, SiGe among them. The channel's gap, which the barrier for electrons subtracts, is unchecked, as are the density, the permittivity and the bonds.", "properties": {}}, "caveats": ["The potential feels no long-range field, and it sets where the ions near the interface end up, and so the interface's dipole. Melting eight pairs again in r²SCAN moved their mean barriers by up to 0.7 eV, and the standard errors leave that out.", "A stack has a gap if r²SCAN gives it over 0.3 eV at its one k-point. The others are averaged in, and the mean is unsound if they are the majority.", "By our own rule, a cell is partly crystallised if its cations' strongest Bragg peak is over half a perfect crystal's. Glassy ones have 0.15 to 0.4 of it, and some lie between.", "The hybrid's gaps of these glasses can miss those of real films by about 2 eV either way. Silica's is 9.9 eV against a measured 8.9 (Afanas'ev and Stesmans, 2000)."], "this_stack": {"electron_barrier_ev": 3.784, "hole_barrier_ev": 3.529, "r2scan_gap_at_one_k_point_ev": 1.195}, "mean_of_all_stacks": {"electron_barrier_ev": 3.106, "hole_barrier_ev": 4.207, "percent_with_a_gap": 60.0}, "partly_crystallised": false, "strongest_bragg_peak_of_the_cations": 0.172, "mean_atom_of_the_channel_faces": {"bonds_to_insulator_anions": 2.0, "bonds_to_insulator_cations": 0.0, "bonds_along_the_face": 0.0, "share_with_under_four_bonds": 0.0}, "largest_force_left_ev_angstrom": 0.04, "quench_ps": 13.8, "structure_from_learned_potential": {"lattice_angstrom": [[11.106, 0.0, 0.0], [0.0, 11.106, 0.0], [0.0, 0.0, 33.958]], "sites_fractional": [["Si", 0.9756, 0.9833, 0.4104], ["Ge", 0.2785, 0.2566, 0.4063], ["Si", 0.0204, 0.5259, 0.4045], ["Ge", 0.2386, 0.7362, 0.4097], ["Si", 0.532, 0.0134, 0.4068], ["Ge", 0.7326, 0.2279, 0.4036], ["Si", 0.4831, 0.4648, 0.409], ["Ge", 0.7838, 0.762, 0.4055], ["Si", 0.1236, 0.3707, 0.3695], ["Ge", 0.3899, 0.1174, 0.3665], ["Si", 0.1225, 0.8818, 0.3709], ["Ge", 0.3865, 0.6193, 0.3705], ["Si", 0.6185, 0.3715, 0.3658], ["Ge", 0.8807, 0.1177, 0.366], ["Si", 0.6285, 0.8697, 0.3682], ["Ge", 0.8859, 0.6251, 0.3627], ["Si", 0.0043, 0.2487, 0.3277], ["Ge", 0.2472, 0.0013, 0.3284], ["Si", 0.0102, 0.756, 0.3262], ["Ge", 0.2478, 0.5005, 0.3284], ["Si", 0.5032, 0.2476, 0.3252], ["Ge", 0.7463, 0.9979, 0.3262], ["Si", 0.504, 0.7469, 0.3285], ["Ge", 0.7455, 0.5004, 0.327], ["Si", 0.1223, 0.125, 0.2862], ["Ge", 0.3778, 0.375, 0.2862], ["Si", 0.1223, 0.625, 0.2862], ["Ge", 0.3778, 0.875, 0.2862], ["Si", 0.6223, 0.125, 0.2862], ["Ge", 0.8778, 0.375, 0.2862], ["Si", 0.6223, 0.625, 0.2862], ["Ge", 0.8778, 0.875, 0.2862], ["Si", 0.0027, 0.0, 0.2453], ["Ge", 0.2472, 0.25, 0.2453], ["Si", 0.0027, 0.5, 0.2453], ["Ge", 0.2472, 0.75, 0.2453], ["Si", 0.5027, 0.0, 0.2453], ["Ge", 0.7472, 0.25, 0.2453], ["Si", 0.5027, 0.5, 0.2453], ["Ge", 0.7472, 0.75, 0.2453], ["Si", 0.1223, 0.375, 0.2044], ["Ge", 0.3778, 0.125, 0.2044], ["Si", 0.1223, 0.875, 0.2044], ["Ge", 0.3778, 0.625, 0.2044], ["Si", 0.6223, 0.375, 0.2044], ["Ge", 0.8778, 0.125, 0.2044], ["Si", 0.6223, 0.875, 0.2044], ["Ge", 0.8778, 0.625, 0.2044], ["Si", 0.0027, 0.25, 0.1635], ["Ge", 0.2472, 0.0, 0.1635], ["Si", 0.0027, 0.75, 0.1635], ["Ge", 0.2472, 0.5, 0.1635], ["Si", 0.5027, 0.25, 0.1635], ["Ge", 0.7472, 0.0, 0.1635], ["Si", 0.5027, 0.75, 0.1635], ["Ge", 0.7472, 0.5, 0.1635], ["Si", 0.1223, 0.125, 0.1226], ["Ge", 0.3778, 0.375, 0.1226], ["Si", 0.1223, 0.625, 0.1226], ["Ge", 0.3778, 0.875, 0.1226], ["Si", 0.6223, 0.125, 0.1226], ["Ge", 0.8778, 0.375, 0.1226], ["Si", 0.6223, 0.625, 0.1226], ["Ge", 0.8778, 0.875, 0.1226], ["Si", 0.0017, 0.0073, 0.0813], ["Ge", 0.2504, 0.2431, 0.0812], ["Si", 0.0024, 0.5015, 0.0822], ["Ge", 0.2451, 0.7564, 0.0826], ["Si", 0.503, 0.0027, 0.0798], ["Ge", 0.7445, 0.2524, 0.0799], ["Si", 0.497, 0.5109, 0.0808], ["Ge", 0.752, 0.7496, 0.0798], ["Si", 0.113, 0.3642, 0.0441], ["Ge", 0.3954, 0.1426, 0.0369], ["Si", 0.1424, 0.9019, 0.0432], ["Ge", 0.3697, 0.6398, 0.0397], ["Si", 0.6172, 0.3876, 0.0404], ["Ge", 0.8861, 0.1345, 0.0388], ["Si", 0.6234, 0.8747, 0.0396], ["Ge", 0.9, 0.6383, 0.0387], ["Si", 0.9761, 0.2836, 0.9959], ["Ge", 0.252, 0.0381, 0.9945], ["Si", 0.0451, 0.7721, 0.0028], ["Ge", 0.2514, 0.4795, 0.0082], ["Si", 0.4804, 0.3011, 0.9944], ["Ge", 0.7384, 0.0239, 0.0019], ["Si", 0.4949, 0.7613, 0.9969], ["Ge", 0.7661, 0.4974, 0.0029], ["O", 0.443, 0.5164, 0.7601], ["Si", 0.5467, 0.5987, 0.6066], ["O", 0.2646, 0.4338, 0.8605], ["O", 0.7553, 0.6595, 0.4444], ["Sr", 0.408, 0.9173, 0.8192], ["O", 0.2692, 0.8349, 0.6781], ["Si", 0.15, 0.6173, 0.9408], ["Si", 0.3571, 0.8306, 0.7179], ["Si", 0.7503, 0.3147, 0.4935], ["O", 0.0224, 0.4102, 0.5249], ["O", 0.3668, 0.5362, 0.6872], ["O", 0.9288, 0.8841, 0.6537], ["O", 0.4843, 0.9487, 0.4471], ["O", 0.079, 0.3187, 0.4567], ["Si", 0.6586, 0.6505, 0.9417], ["O", 0.453, 0.8909, 0.6354], ["Si", 0.6555, 0.1424, 0.6188], ["O", 0.0755, 0.7658, 0.8668], ["O", 0.522, 0.2817, 0.9489], ["Si", 0.7918, 0.9124, 0.6369], ["O", 0.0405, 0.3723, 0.8547], ["O", 0.2723, 0.0514, 0.6449], ["O", 0.9302, 0.8395, 0.7419], ["O", 0.237, 0.1629, 0.448], ["Si", 0.0936, 0.3987, 0.7312], ["O", 0.0307, 0.0754, 0.9034], ["Sr", 0.0798, 0.0703, 0.7965], ["Si", 0.613, 0.1692, 0.938], ["Si", 0.4208, 0.4402, 0.6555], ["O", 0.8582, 0.4493, 0.8137], ["O", 0.7187, 0.2069, 0.9088], ["Sr", 0.0796, 0.7133, 0.7172], ["Si", 0.135, 0.8085, 0.5712], ["O", 0.9222, 0.6448, 0.6586], ["Sr", 0.8491, 0.0525, 0.8696], ["Si", 0.5086, 0.9634, 0.4939], ["O", 0.1993, 0.8897, 0.8124], ["O", 0.4651, 0.8607, 0.9643], ["O", 0.3446, 0.3204, 0.6521], ["O", 0.2408, 0.7498, 0.462], ["O", 0.3658, 0.3874, 0.9888], ["O", 0.7737, 0.0427, 0.6156], ["O", 0.7098, 0.2772, 0.6154], ["Si", 0.9614, 0.3424, 0.8141], ["O", 0.8491, 0.2557, 0.5236], ["O", 0.8115, 0.8029, 0.603], ["Si", 0.4265, 0.9518, 0.9274], ["O", 0.7297, 0.524, 0.9496], ["O", 0.9751, 0.5127, 0.4503], ["O", 0.1387, 0.1373, 0.9763], ["Sr", 0.8879, 0.0178, 0.5482], ["O", 0.2527, 0.6599, 0.8308], ["Si", 0.5509, 0.8165, 0.6608], ["Si", 0.9899, 0.274, 0.5397], ["O", 0.4473, 0.5782, 0.866], ["O", 0.7467, 0.7512, 0.9613], ["Sr", 0.8544, 0.3845, 0.9074], ["O", 0.6177, 0.6598, 0.5037], ["O", 0.63, 0.6843, 0.8971], ["Si", 0.8414, 0.852, 0.9475], ["O", 0.6232, 0.2568, 0.5082], ["O", 0.4692, 0.8418, 0.515], ["O", 0.8825, 0.8789, 0.4259], ["Si", 0.3346, 0.5561, 0.7341], ["O", 0.5755, 0.1194, 0.6555], ["O", 0.775, 0.5832, 0.7183], ["O", 0.5193, 0.6875, 0.5706], ["O", 0.566, 0.4078, 0.6645], ["O", 0.0572, 0.9113, 0.5521], ["O", 0.5482, 0.7547, 0.8218], ["Si", 0.9213, 0.8032, 0.7866], ["O", 0.4476, 0.0862, 0.5125], ["O", 0.8767, 0.6137, 0.8665], ["O", 0.5325, 0.0555, 0.9233], ["O", 0.9563, 0.8522, 0.9757], ["O", 0.0669, 0.1715, 0.513], ["O", 0.7896, 0.2735, 0.4497], ["Si", 0.2447, 0.656, 0.4991], ["O", 0.0113, 0.6259, 0.9242], ["O", 0.1843, 0.5278, 0.4862], ["O", 0.8667, 0.3809, 0.9895], ["O", 0.4275, 0.5186, 0.6144], ["Si", 0.5661, 0.653, 0.8539], ["O", 0.6264, 0.1169, 0.4198], ["O", 0.9947, 0.4842, 0.7065], ["Sr", 0.4051, 0.15, 0.6936], ["O", 0.2039, 0.2143, 0.8282], ["O", 0.5476, 0.6449, 0.9726], ["O", 0.3843, 0.6231, 0.5086], ["Si", 0.1806, 0.3127, 0.8608], ["O", 0.9941, 0.2671, 0.9482], ["Si", 0.5798, 0.1327, 0.5285], ["Si", 0.3054, 0.914, 0.6376], ["Si", 0.0966, 0.1702, 0.93], ["Si", 0.8668, 0.5343, 0.6877], ["O", 0.7811, 0.9821, 0.9514], ["Si", 0.3028, 0.5719, 0.8656], ["Si", 0.1033, 0.1767, 0.4668], ["O", 0.248, 0.8531, 0.5984], ["O", 0.9142, 0.9123, 0.8173], ["Sr", 0.1475, 0.2321, 0.6389], ["O", 0.6605, 0.5072, 0.6017], ["O", 0.5956, 0.1241, 0.5747], ["O", 0.1549, 0.7234, 0.9743], ["O", 0.3826, 0.3695, 0.4244], ["O", 0.4981, 0.7954, 0.7051], ["O", 0.3023, 0.0073, 0.9462], ["O", 0.6799, 0.8844, 0.665], ["Si", 0.933, 0.7542, 0.6278], ["O", 0.2508, 0.6262, 0.9074], ["O", 0.818, 0.6936, 0.7957], ["Si", 0.8087, 0.5804, 0.8255], ["O", 0.1285, 0.6215, 0.404], ["O", 0.7414, 0.4606, 0.4924], ["O", 0.6467, 0.011, 0.5076], ["O", 0.4082, 0.891, 0.8865], ["O", 0.1846, 0.7127, 0.5379], ["O", 0.6489, 0.1445, 0.9851], ["O", 0.8121, 0.4336, 0.658], ["O", 0.3629, 0.9542, 0.7411], ["Si", 0.686, 0.4057, 0.6362], ["Si", 0.066, 0.4457, 0.481], ["O", 0.0045, 0.2338, 0.5834], ["O", 0.1878, 0.2586, 0.906], ["Sr", 0.6128, 0.6464, 0.7562], ["O", 0.1975, 0.5028, 0.74], ["O", 0.8795, 0.8235, 0.9026], ["O", 0.0359, 0.3596, 0.7735], ["O", 0.6664, 0.559, 0.834], ["O", 0.0501, 0.7288, 0.6019], ["O", 0.5788, 0.6857, 0.6432], ["Si", 0.9626, 0.7103, 0.8882], ["Si", 0.6728, 0.5724, 0.471], ["O", 0.5634, 0.5166, 0.4448], ["Si", 0.1487, 0.7623, 0.825], ["O", 0.9099, 0.2096, 0.8197], ["O", 0.1363, 0.2845, 0.7072], ["O", 0.0205, 0.071, 0.4464], ["Si", 0.4957, 0.7017, 0.5247], ["O", 0.0477, 0.7167, 0.7931], ["O", 0.1618, 0.4936, 0.9646], ["O", 0.3062, 0.7072, 0.7391]]}, "structure_after_r2scan": {"lattice_angstrom": [[11.106, 0.0, 0.0], [0.0, 11.106, 0.0], [0.0, 0.0, 33.958]], "sites_fractional": [["Si", 0.9715, 0.9861, 0.4096], ["Ge", 0.2754, 0.2613, 0.4074], ["Si", 0.0158, 0.5256, 0.4037], ["Ge", 0.2291, 0.7378, 0.4093], ["Si", 0.5305, 0.0116, 0.4083], ["Ge", 0.7255, 0.229, 0.404], ["Si", 0.4784, 0.4686, 0.4086], ["Ge", 0.7799, 0.7662, 0.4065], ["Si", 0.1203, 0.3699, 0.3697], ["Ge", 0.386, 0.1178, 0.3686], ["Si", 0.1178, 0.8822, 0.3707], ["Ge", 0.3818, 0.6246, 0.3713], ["Si", 0.6134, 0.3712, 0.3661], ["Ge", 0.8754, 0.122, 0.3663], ["Si", 0.6261, 0.8703, 0.3686], ["Ge", 0.8794, 0.6272, 0.3636], ["Si", 0.003, 0.2483, 0.3273], ["Ge", 0.2463, 0.0005, 0.3283], ["Si", 0.007, 0.7543, 0.3262], ["Ge", 0.2467, 0.4999, 0.3287], ["Si", 0.5003, 0.2451, 0.3254], ["Ge", 0.7451, 0.9975, 0.3262], ["Si", 0.5028, 0.7471, 0.3282], ["Ge", 0.7432, 0.4984, 0.3269], ["Si", 0.1223, 0.125, 0.2862], ["Ge", 0.3778, 0.375, 0.2862], ["Si", 0.1223, 0.625, 0.2862], ["Ge", 0.3778, 0.875, 0.2862], ["Si", 0.6223, 0.125, 0.2862], ["Ge", 0.8778, 0.375, 0.2862], ["Si", 0.6223, 0.625, 0.2862], ["Ge", 0.8778, 0.875, 0.2862], ["Si", 0.0027, 0.0, 0.2453], ["Ge", 0.2472, 0.25, 0.2453], ["Si", 0.0027, 0.5, 0.2453], ["Ge", 0.2472, 0.75, 0.2453], ["Si", 0.5027, 0.0, 0.2453], ["Ge", 0.7472, 0.25, 0.2453], ["Si", 0.5027, 0.5, 0.2453], ["Ge", 0.7472, 0.75, 0.2453], ["Si", 0.1223, 0.375, 0.2044], ["Ge", 0.3778, 0.125, 0.2044], ["Si", 0.1223, 0.875, 0.2044], ["Ge", 0.3778, 0.625, 0.2044], ["Si", 0.6223, 0.375, 0.2044], ["Ge", 0.8778, 0.125, 0.2044], ["Si", 0.6223, 0.875, 0.2044], ["Ge", 0.8778, 0.625, 0.2044], ["Si", 0.0027, 0.25, 0.1635], ["Ge", 0.2472, 0.0, 0.1635], ["Si", 0.0027, 0.75, 0.1635], ["Ge", 0.2472, 0.5, 0.1635], ["Si", 0.5027, 0.25, 0.1635], ["Ge", 0.7472, 0.0, 0.1635], ["Si", 0.5027, 0.75, 0.1635], ["Ge", 0.7472, 0.5, 0.1635], ["Si", 0.1223, 0.125, 0.1226], ["Ge", 0.3778, 0.375, 0.1226], ["Si", 0.1223, 0.625, 0.1226], ["Ge", 0.3778, 0.875, 0.1226], ["Si", 0.6223, 0.125, 0.1226], ["Ge", 0.8778, 0.375, 0.1226], ["Si", 0.6223, 0.625, 0.1226], ["Ge", 0.8778, 0.875, 0.1226], ["Si", 0.0014, 0.0054, 0.0818], ["Ge", 0.251, 0.2402, 0.0818], ["Si", 0.0021, 0.4992, 0.0827], ["Ge", 0.2445, 0.7551, 0.0836], ["Si", 0.503, 0.0006, 0.0801], ["Ge", 0.7447, 0.25, 0.0803], ["Si", 0.4962, 0.5089, 0.0814], ["Ge", 0.754, 0.7467, 0.0808], ["Si", 0.1105, 0.3585, 0.0454], ["Ge", 0.3901, 0.1342, 0.0364], ["Si", 0.1363, 0.8929, 0.0435], ["Ge", 0.3643, 0.6347, 0.0405], ["Si", 0.6133, 0.3814, 0.0413], ["Ge", 0.882, 0.1267, 0.0386], ["Si", 0.6219, 0.867, 0.041], ["Ge", 0.8967, 0.6317, 0.0385], ["Si", 0.9733, 0.277, 0.9981], ["Ge", 0.2439, 0.0254, 0.996], ["Si", 0.0375, 0.7635, 0.003], ["Ge", 0.2466, 0.4739, 0.0099], ["Si", 0.475, 0.2954, 0.9965], ["Ge", 0.7334, 0.013, 0.0024], ["Si", 0.4922, 0.7536, 0.9996], ["Ge", 0.7629, 0.4889, 0.0049], ["O", 0.4151, 0.5055, 0.7657], ["Si", 0.5239, 0.5813, 0.6081], ["O", 0.2522, 0.4108, 0.8604], ["O", 0.7495, 0.6718, 0.4477], ["Sr", 0.39, 0.904, 0.8228], ["O", 0.2455, 0.8206, 0.6807], ["Si", 0.1364, 0.6017, 0.9416], ["Si", 0.3349, 0.8157, 0.7201], ["Si", 0.7392, 0.3208, 0.4934], ["O", 0.0102, 0.4131, 0.5241], ["O", 0.3531, 0.5206, 0.6909], ["O", 0.9005, 0.8732, 0.6511], ["O", 0.488, 0.9421, 0.4488], ["O", 0.0737, 0.3229, 0.4567], ["Si", 0.6494, 0.6364, 0.9436], ["O", 0.4267, 0.8737, 0.6371], ["Si", 0.6337, 0.132, 0.6183], ["O", 0.0603, 0.7391, 0.8673], ["O", 0.5155, 0.2732, 0.9511], ["Si", 0.7622, 0.8958, 0.6344], ["O", 0.0269, 0.3499, 0.8564], ["O", 0.249, 0.0363, 0.6476], ["O", 0.9125, 0.8213, 0.7433], ["O", 0.2341, 0.1689, 0.4497], ["Si", 0.0629, 0.3923, 0.7323], ["O", 0.0111, 0.061, 0.9076], ["Sr", 0.0619, 0.0455, 0.7973], ["Si", 0.6022, 0.158, 0.9398], ["Si", 0.4022, 0.4235, 0.6587], ["O", 0.8379, 0.4243, 0.8185], ["O", 0.7081, 0.1929, 0.9102], ["Sr", 0.0614, 0.6991, 0.7163], ["Si", 0.1076, 0.8033, 0.5723], ["O", 0.9022, 0.635, 0.6596], ["Sr", 0.8336, 0.0337, 0.8715], ["Si", 0.5049, 0.9636, 0.4957], ["O", 0.1835, 0.8685, 0.8152], ["O", 0.4594, 0.8557, 0.9682], ["O", 0.3241, 0.3045, 0.6569], ["O", 0.2252, 0.7588, 0.4615], ["O", 0.3637, 0.3855, 0.9907], ["O", 0.743, 0.0246, 0.6119], ["O", 0.7009, 0.2612, 0.6204], ["Si", 0.9457, 0.3213, 0.8161], ["O", 0.8358, 0.2599, 0.524], ["O", 0.7792, 0.7792, 0.6035], ["Si", 0.4171, 0.939, 0.9299], ["O", 0.7206, 0.5105, 0.9519], ["O", 0.9646, 0.5135, 0.4491], ["O", 0.1303, 0.1247, 0.9782], ["Sr", 0.8694, 0.0262, 0.5464], ["O", 0.2368, 0.636, 0.8308], ["Si", 0.5266, 0.8, 0.662], ["Si", 0.9779, 0.2773, 0.539], ["O", 0.432, 0.5604, 0.8679], ["O", 0.7383, 0.7375, 0.9626], ["Sr", 0.8429, 0.3683, 0.9093], ["O", 0.6038, 0.66, 0.505], ["O", 0.616, 0.6672, 0.8992], ["Si", 0.8316, 0.839, 0.9484], ["O", 0.6106, 0.2643, 0.5077], ["O", 0.4688, 0.8464, 0.5201], ["O", 0.8785, 0.8836, 0.4266], ["Si", 0.3121, 0.5417, 0.7369], ["O", 0.5519, 0.1029, 0.654], ["O", 0.7407, 0.586, 0.7172], ["O", 0.4983, 0.6694, 0.5718], ["O", 0.547, 0.3894, 0.6667], ["O", 0.0309, 0.9126, 0.557], ["O", 0.5329, 0.7411, 0.825], ["Si", 0.905, 0.7812, 0.7879], ["O", 0.4381, 0.0878, 0.5108], ["O", 0.858, 0.5937, 0.8689], ["O", 0.5179, 0.0469, 0.9256], ["O", 0.9456, 0.8438, 0.9771], ["O", 0.0545, 0.175, 0.5123], ["O", 0.781, 0.2782, 0.4501], ["Si", 0.2274, 0.6648, 0.4985], ["O", 0.9959, 0.6077, 0.9264], ["O", 0.1712, 0.5345, 0.4863], ["O", 0.8631, 0.3726, 0.9916], ["O", 0.4057, 0.5004, 0.6172], ["Si", 0.5501, 0.6368, 0.8564], ["O", 0.6242, 0.1151, 0.422], ["O", 0.9615, 0.4866, 0.7131], ["Sr", 0.3888, 0.1289, 0.694], ["O", 0.1875, 0.1915, 0.8284], ["O", 0.539, 0.6359, 0.9748], ["O", 0.3672, 0.6356, 0.5082], ["Si", 0.1674, 0.2901, 0.8612], ["O", 0.9899, 0.2591, 0.9503], ["Si", 0.566, 0.1408, 0.5278], ["Si", 0.28, 0.8987, 0.6398], ["Si", 0.0851, 0.1552, 0.9321], ["Si", 0.8388, 0.5323, 0.6898], ["O", 0.7694, 0.9683, 0.9515], ["Si", 0.2877, 0.5497, 0.8658], ["Si", 0.0977, 0.1809, 0.4665], ["O", 0.219, 0.8372, 0.6017], ["O", 0.8978, 0.8885, 0.8192], ["Sr", 0.1271, 0.2204, 0.6393], ["O", 0.638, 0.4896, 0.6038], ["O", 0.5713, 0.1376, 0.5744], ["O", 0.1435, 0.7124, 0.9737], ["O", 0.3776, 0.3757, 0.4258], ["O", 0.4754, 0.7822, 0.7068], ["O", 0.2899, 0.9902, 0.9477], ["O", 0.6539, 0.8709, 0.6645], ["Si", 0.9058, 0.7403, 0.6269], ["O", 0.2339, 0.6048, 0.9072], ["O", 0.8041, 0.6695, 0.7972], ["Si", 0.7908, 0.5587, 0.8277], ["O", 0.13, 0.6134, 0.4057], ["O", 0.7332, 0.4667, 0.4931], ["O", 0.6403, 0.0186, 0.51], ["O", 0.4033, 0.872, 0.8899], ["O", 0.1612, 0.7197, 0.5365], ["O", 0.6416, 0.1325, 0.9864], ["O", 0.7902, 0.4258, 0.6614], ["O", 0.3397, 0.9381, 0.7441], ["Si", 0.6676, 0.3912, 0.6388], ["Si", 0.0557, 0.4495, 0.4805], ["O", 0.9904, 0.2347, 0.5826], ["O", 0.1783, 0.2362, 0.9063], ["Sr", 0.587, 0.6338, 0.7598], ["O", 0.1735, 0.4903, 0.7399], ["O", 0.8691, 0.8068, 0.9038], ["O", 0.0169, 0.349, 0.7757], ["O", 0.648, 0.5415, 0.8359], ["O", 0.0206, 0.7152, 0.5999], ["O", 0.5531, 0.6684, 0.645], ["Si", 0.9469, 0.6897, 0.8897], ["Si", 0.6651, 0.5791, 0.4716], ["O", 0.5602, 0.5227, 0.4439], ["Si", 0.1333, 0.7389, 0.8255], ["O", 0.8975, 0.1868, 0.8206], ["O", 0.0928, 0.2815, 0.7052], ["O", 0.0183, 0.0745, 0.4453], ["Si", 0.4827, 0.7019, 0.5264], ["O", 0.0327, 0.6965, 0.7933], ["O", 0.1522, 0.4819, 0.9672], ["O", 0.2841, 0.6927, 0.7411]]}, "definitions": "The barrier for holes is the channel's valence edge less the insulator's, and that for electrons is the insulator's conduction edge less the channel's. By our own rule, the glass's valence edge passes over one filled level for every 20 anions, which in oxides usually puts it 0.2 to 0.7 eV under the highest, and with nitrogen can put it further. Its conduction edge passes over up to as many empty levels that are spread over fewer than ten atoms.", "run_times": ["r²SCAN and HSE06 on the channel's crystal in our DFT code (8 atoms): 40 s on 16 vCPUs (AMD EPYC).", "melt, quench and vibrations of the glass with PET-MAD, 6 runs (112 atoms): 2,653 to 2,902 s each on 4 vCPUs (AMD EPYC).", "r²SCAN relaxation of the glass in our DFT code, 6 runs (112 atoms): 242 to 534 s each on 16 vCPUs (AMD EPYC, Intel Xeon).", "levels of the glass in our DFT code, once with HSE06 and twice with dielectric-dependent PBE0, 6 runs (112 atoms): 227 to 497 s each on 16 vCPUs (AMD EPYC, Intel Xeon).", "melt and quench of the insulator on the channel with PET-MAD, 10 runs (230 atoms): 450 to 1,558 s each on 16 vCPUs (AMD EPYC, Intel Xeon).", "r²SCAN relaxation of the stack in our DFT code, 10 runs (230 atoms): 196 to 459 s each on 16 vCPUs (AMD EPYC, Intel Xeon)."]}